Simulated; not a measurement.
{"title": "The residual resistivity of CoSi (B20) with vacancies on sites of Si, 12.0 for each 100 of all its sites, which is 24% of its Si sites: a null result", "composition, at.%": {"Co": 56.8, "Si": 43.2}, "the perfect crystal": "CoSi (B20), P2_13 (198)", "series": ["The residual resistivity of CoSi (B20) with vacancies on sites of Si", "The residual resistivity of CoSi (B20) with defects, about 12 for each 100 of all the crystal's sites", "The residual resistivity of silicides with vacancies on sites of Si, about 12 for each 100 of all the crystal's sites"], "method": "The Kubo–Greenwood formula, summed by our own script on the levels and velocities of plane-wave PAW DFT in VASP 6.6.1, in PBEsol, r²SCAN and LDA, all on structures that PBEsol relaxed at 400 eV on 2×2×2 k-points. Each method has one self-consistent run on each cell, on 8 other inequivalent k-points, at 400 eV, with a Gaussian smearing of 0.1 eV and the PBE PAW datasets Si and Co. The moments are collinear and began parallel, but were free to turn over, and no other magnetic order was tried. Each spin's resistivity is fitted alone, and the two are combined in parallel, as if no spin flipped. PBEsol comes first, since r²SCAN tends to overestimate metals' moments. Since weak moments are easily lost, each run's charge first settled without spin, and moments of 0.8 μB on each Co then had 20 steps of plain mixing, before Pulay's. The atoms' relaxation lacked that care, and may have had smaller moments or none. The perfect crystal was run without spin. A periodic cell conducts perfectly by itself, so each one's conductivity, as a mean over directions, was summed with an added scattering rate η of 0.1 to 0.5 eV (a Lorentzian's half width), and fitted to 1/(ρ + aη) + cη. The result is the cells' mean ρ, and the extrapolation is our own. The atoms are at rest, so it leaves out phonons, as well as grain boundaries, surfaces, spin–orbit coupling and localisation beyond the cell.", "structures found by": "Three supercells of different shapes each had 96 Co and 96 Si sites. In each, 23 random Si atoms were taken out. Each cell was shaken and relaxed on the learned potential PET-MAD, and PBEsol then relaxed its atoms and its cell. The disorder is frozen in, and wasn't annealed. We didn't calculate whether the crystal would hold so much, or would hold it in this form, so a real film may instead have other defects, clusters or a second phase.", "our tests": "We compared about 680 of our results with about 3 defects for each 100 sites, in PBEsol, with the dilute limit by another method and program, which they needn't match exactly. In hosts with ample carriers, about 530 defects with no spin gave a median of 0.99 times that limit, with four fifths between 0.78 and 1.22 times, and all between 0.3 and 2.5. Another 70 weak scatterers, whose limit is under 5 µΩ·cm, gave 0.8 to 2.3 times, and 34 that were run with spin 0.2 to 1.9. In semimetals and other hosts with few carriers, 46 gave 0.1 to 3.3 times. That leaves out the cases that we call unresolved and ten whose guests lay in another place, and no larger amount was compared. The functionals share these errors, so their spread is no bound on them.", "lab check": "This method narrowly passed its lab check on crystals. r²SCAN (or PBEsol, for three with moments) was off by a factor of 1.32 on average, where our limit for passing is 1.35, against the measured residual resistivities of 21 crystals with 2 to 26% of vacancies or solutes. It gave 0.6 to 1.3 times the measured value, but 3.5 times for one nitride whose perfect crystal is unstable. It put in the right order all ten pairs that differ only in amount, and whose measured values differ by over 20%. None had interstitials or exchanged atoms, and none was of NiAl, TiN, Ru, Mo, Rh or Ir.", "results": {"PBEsol": {"the residual resistivity, in µΩ·cm": null, "what the fit gave, which isn't to be taken as the resistivity, µΩ·cm": 179, "the same for the perfect crystal, which should give zero, µΩ·cm": 312.2, "states at the Fermi level, per eV and atom": 0.79, "the perfect crystal's states there": 0.16, "mean and largest size of an atom's moment, μB": [0.12, 1.3], "each cell's net moment and the sum of its atoms' moments' sizes, μB": [[21.4, 22.7], [22.2, 23.4]]}, "r²SCAN": {"the residual resistivity, in µΩ·cm": null, "what the fit gave, which isn't to be taken as the resistivity, µΩ·cm": 304, "the same for the perfect crystal, which should give zero, µΩ·cm": 372.5, "states at the Fermi level, per eV and atom": 0.39, "the perfect crystal's states there": 0.15, "mean and largest size of an atom's moment, μB": [0.45, 1.73], "each cell's net moment and the sum of its atoms' moments' sizes, μB": [[72.9, 76.9], [70.5, 74.7], [72.2, 75.9]]}, "LDA": {"the residual resistivity, in µΩ·cm": null, "what the fit gave, which isn't to be taken as the resistivity, µΩ·cm": 168, "the same for the perfect crystal, which should give zero, µΩ·cm": 290.7, "states at the Fermi level, per eV and atom": 0.81, "the perfect crystal's states there": 0.17, "mean and largest size of an atom's moment, μB": [0.08, 1.13], "each cell's net moment and the sum of its atoms' moments' sizes, μB": [[8.8, 9.7], [12.5, 13.6], [14.0, 14.7]]}}, "the relaxed cells, in PBEsol": {"density, g/cm³": 6.68, "the perfect crystal's density, g/cm³": 6.85, "swelling over the perfect crystal with as many sites, % by volume (unsure by 0.5 points or more)": -5.5, "the largest principal strain of any cell against the perfect crystal, at equal volumes, % (unsure by up to 2 points)": 0.7, "rms move of the atoms from their sites, Å": 0.15, "shortest and typical distance from an atom of the first element to the nearest of the second, Å": {"Si–Si": [2.52, 2.63], "Si–Co": [2.16, 2.24], "Co–Co": [2.25, 2.59]}}, "the first cell": {"vectors, Å": [[0.001, -8.679, -8.598], [-0.002, -8.612, 8.531], [-12.933, -0.001, 0.002]], "atoms, Å": [["Si", -4.98, -9.29, 3.54], ["Si", -5.65, -12.27, 1.61], ["Si", -7.92, -11.43, 2.75], ["Si", -7.92, -7.16, -1.54], ["Si", -7.11, -5.82, -3.62], ["Si", -4.93, -4.96, 3.5], ["Si", -5.79, -7.96, 1.4], ["Si", -7.92, -7.12, 2.72], ["Si", -4.99, -13.66, -0.65], ["Si", -5.81, -8.01, 5.67], ["Si", -7.96, -15.81, -1.49], ["Si", -7.16, -5.78, 4.95], ["Si", -4.89, -0.72, -0.62], ["Si", -5.78, -3.71, -2.86], ["Si", -7.89, -2.82, -1.56], ["Si", -4.92, -9.39, -5.01], ["Si", -5.8, -3.76, 1.35], ["Si", -8.01, -2.87, 2.77], ["Si", -7.11, -1.51, 0.69], ["Si", -5.05, -9.3, -0.7], ["Si", -5.8, -12.3, -2.84], ["Si", -7.94, -11.42, -1.36], ["Si", -7.12, -10.06, -3.64], ["Si", -5.7, -7.98, -7.01], ["Si", -7.1, -14.5, 0.76], ["Si", -0.65, -9.34, 3.55], ["Si", -2.79, -10.24, 0.76], ["Si", -0.72, -4.97, -0.78], ["Si", -3.64, -7.17, -1.6], ["Si", -2.86, -5.75, -3.77], ["Si", -0.75, -4.93, 3.51], ["Si", -1.51, -7.96, 1.4], ["Si", -2.88, -5.83, 0.61], ["Si", -1.44, -7.91, 5.73], ["Si", -3.6, -15.82, -1.51], ["Si", -2.87, -5.77, 4.81], ["Si", -0.69, -9.27, 7.87], ["Si", -3.55, -2.88, -1.59], ["Si", -2.82, -10.18, 4.85], ["Si", -0.72, -9.27, -4.92], ["Si", -2.64, -2.56, 1.66], ["Si", -0.67, -9.25, -0.78], ["Si", -1.46, -12.34, -2.8], ["Si", -3.62, -11.47, -1.49], ["Si", -2.84, -10.08, -3.67], ["Si", -0.67, -13.56, 3.42], ["Si", -1.48, -7.97, -7.15], ["Si", -2.72, -14.39, 0.67], ["Si", -9.24, -9.34, 3.57], ["Si", -11.42, -10.26, 0.8], ["Si", -9.28, -5.01, -0.66], ["Si", -11.47, -5.88, -3.58], ["Si", -9.35, -4.91, 3.54], ["Si", -10.09, -7.93, 1.38], ["Si", -12.27, -7.11, 2.76], ["Si", -11.47, -5.78, 0.58], ["Si", -9.48, -13.65, -0.49], ["Si", -10.15, -7.91, 5.76], ["Si", -11.5, -5.81, 5.02], ["Si", -9.31, -9.3, 7.85], ["Si", -10.14, -3.64, -2.91], ["Si", -12.35, -2.87, -1.5], ["Si", -11.48, -10.15, 4.84], ["Si", -9.29, -9.28, -4.96], ["Si", -12.27, -2.84, 2.75], ["Si", -11.44, -1.52, 0.68], ["Si", -9.29, -9.28, -0.76], ["Si", -10.15, -12.31, -2.77], ["Si", -12.3, -11.52, -1.38], ["Si", -11.43, -10.03, -3.6], ["Si", -9.27, -13.64, 3.49], ["Si", -10.08, -7.95, -7.09], ["Si", -12.25, -7.1, -5.82], ["Co", -8.01, -12.38, 0.67], ["Co", -7.09, -9.24, 2.7], ["Co", -4.89, -10.17, 1.49], ["Co", -5.9, -11.33, 3.66], ["Co", -7.98, -7.94, -3.75], ["Co", -7.01, -4.99, -1.47], ["Co", -4.96, -5.91, -2.88], ["Co", -5.8, -7.04, -0.69], ["Co", -7.98, -8.0, 0.56], ["Co", -7.11, -4.95, 2.73], ["Co", -4.93, -5.89, 1.47], ["Co", -5.85, -7.04, 3.61], ["Co", -8.02, -7.96, 4.87], ["Co", -7.1, -13.58, -1.5], ["Co", -4.94, -5.85, 5.78], ["Co", -5.82, -15.78, -0.63], ["Co", -8.0, -12.33, 4.82], ["Co", -7.06, -9.24, 7.03], ["Co", -4.92, -10.18, 5.75], ["Co", -5.82, -2.77, -0.68], ["Co", -7.99, -3.69, 0.58], ["Co", -7.08, -9.29, -5.82], ["Co", -4.86, -1.63, 1.52], ["Co", -5.9, -11.46, -4.96], ["Co", -8.03, -12.35, -3.67], ["Co", -7.09, -9.25, -1.59], ["Co", -4.95, -10.2, -2.79], ["Co", -5.84, -11.44, -0.59], ["Co", -7.98, -8.08, -7.95], ["Co", -7.01, -13.58, 2.8], ["Co", -4.86, -14.49, 1.57], ["Co", -5.79, -7.19, -4.81], ["Co", -3.67, -12.36, 0.57], ["Co", -2.79, -9.2, 2.75], ["Co", -0.61, -10.23, 1.51], ["Co", -1.56, -11.44, 3.52], ["Co", -3.71, -7.93, -3.79], ["Co", -2.77, -4.98, -1.63], ["Co", -0.69, -5.96, -2.87], ["Co", -1.54, -7.1, -0.7], ["Co", -3.68, -8.06, 0.54], ["Co", -2.8, -4.75, 2.61], ["Co", -0.66, -5.85, 1.44], ["Co", -1.55, -7.1, 3.59], ["Co", -3.67, -8.0, 4.86], ["Co", -2.8, -13.62, -1.58], ["Co", -0.66, -5.82, 5.75], ["Co", -1.48, -15.69, -0.7], ["Co", -3.73, -12.28, 4.68], ["Co", -2.74, -9.26, 6.95], ["Co", -0.65, -10.18, 5.73], ["Co", -1.58, -2.77, -0.51], ["Co", -3.83, -3.85, 0.39], ["Co", -2.78, -9.24, -5.86], ["Co", -0.63, -10.17, -7.05], ["Co", -1.54, -11.41, -4.93], ["Co", -3.7, -12.32, -3.72], ["Co", -2.77, -9.28, -1.58], ["Co", -0.62, -10.24, -2.79], ["Co", -1.5, -11.49, -0.58], ["Co", -3.64, -8.03, -7.93], ["Co", -2.78, -13.27, 2.69], ["Co", -0.49, -14.41, 1.29], ["Co", -1.56, -7.09, -5.0], ["Co", -12.29, -12.43, 0.77], ["Co", -11.36, -9.2, 2.73], ["Co", -9.16, -10.14, 1.41], ["Co", -10.21, -11.45, 3.48], ["Co", -12.44, -7.96, -3.63], ["Co", -11.42, -4.92, -1.58], ["Co", -9.26, -5.84, -2.79], ["Co", -10.21, -7.12, -0.74], ["Co", -12.29, -8.03, 0.58], ["Co", -11.43, -4.93, 2.71], ["Co", -9.26, -5.81, 1.47], ["Co", -10.16, -7.04, 3.63], ["Co", -12.32, -7.98, 4.85], ["Co", -11.51, -13.6, -1.47], ["Co", -9.27, -14.48, -2.74], ["Co", -10.2, -15.78, -0.65], ["Co", -12.36, -12.31, 4.79], ["Co", -11.44, -9.27, 6.99], ["Co", -9.28, -10.15, 5.74], ["Co", -10.16, -2.81, -0.66], ["Co", -12.35, -3.7, 0.6], ["Co", -11.42, -9.24, -5.82], ["Co", -9.26, -10.19, -7.07], ["Co", -10.2, -11.42, -4.91], ["Co", -12.32, -12.35, -3.71], ["Co", -11.42, -9.3, -1.51], ["Co", -9.24, -10.23, -2.79], ["Co", -10.16, -11.45, -0.57], ["Co", -12.28, -16.65, 0.53], ["Co", -11.41, -13.54, 2.64], ["Co", -9.17, -14.58, 1.53], ["Co", -10.16, -7.14, -4.86]]}, "notes_on_the_results": {"doubts": ["This method couldn't resolve the resistivity, so none is given. The perfect crystal should give zero, but on average over the functionals it gives over half as much as these cells, as the fit can take low transitions between a crystal's own bands for scattering."]}, "run_times": ["relaxations with the learned potential PET-MAD, and not DFT, 4 runs (169 to 192 atoms): 34 to 254 s each on 4 vCPUs (AMD EPYC).", "PBEsol test for moments, in VASP, 4 runs (169 to 192 atoms): 1,492 to 2,335 s each on 32 vCPUs (AMD EPYC).", "PBEsol relaxation, in VASP, 9 runs (169 to 192 atoms): 1,229 to 8,691 s each on 32 vCPUs (AMD EPYC, Intel Xeon).", "r²SCAN single point with optical matrix elements, in VASP, 6 runs (169 to 192 atoms): 1,811 to 11,048 s each on 32 vCPUs (AMD EPYC, Intel Xeon).", "PBEsol single point with optical matrix elements, in VASP, 6 runs (169 to 192 atoms): 1,399 to 5,723 s each on 32 vCPUs (AMD EPYC, Intel Xeon).", "LDA single point with optical matrix elements, in VASP, 6 runs (169 to 192 atoms): 865 to 4,589 s each on 32 vCPUs (AMD EPYC, Intel Xeon)."]}